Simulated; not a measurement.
{"formula": "Li2SrGeS4", "space_group": "I-42m", "property": "band gap", "method": {"name": "HSE06, without phonons or spin–orbit coupling, but for the values that name the coupling", "program": "dft", "known_error": "In our tests on 150 semiconductors to which it gave 1 to 4 eV, HSE06 missed the measured gap by 0.3 eV on average, and was up to about 1 eV too narrow in ionic ones."}, "notes": ["Coordinates of k are in the reciprocal axes of the conventional cell."], "values": {"band_gap_eV": 3.24, "gap_type": "direct", "valence_top_at": "zone-boundary point k = (0, 0, 1)", "conduction_bottom_at": "zone-boundary point k = (0, 0, 1)", "least_direct_gap_eV": 3.24, "band_gap_with_spin_orbit_eV": 3.24}, "measured": ["The measured optical gap is 3.75 eV, at an unstated temperature, from the absorption edge, taken here to be of the form with space group I-42m (Wu et al., Chemical Science, 2019).", "A measured optical gap includes the effect of vibrations, which usually narrow it, by as much as 1 eV in the widest gaps. The exciton's binding lowers it too, and only some calculations include that. It can lie above a calculated one where the gap is indirect or forbidden, or where it is read from a Tauc plot, which depends on the kind of transition that is assumed.", "Measured: band gap 3.75 eV (tetragonal)."], "structure": {"cell": {"a": 6.561, "c": 7.823}, "sites": [["Li", "4d", 0, 0.5, 0.25], ["Sr", "2a", 0, 0, 0], ["Ge", "2b", 0, 0, 0.5], ["S", "8i", 0.1958, 0.1958, 0.3379]], "relaxed_in": "r²SCAN", "starting_structure": "a measured one from the Crystallography Open Database"}, "ground_state": {"method": "r²SCAN", "program": "dft", "energy_above_hull_meV_per_atom": 0, "band_gap_eV": 2.56, "magnetic_order": "none"}, "notes_on_the_results": {"notes": ["Spin–orbit coupling doesn't change the gap in r²SCAN on this structure, and so is taken not to change HSE06's."]}, "run_times": {"this_property": ["HSE06 single point with band energies (8 atoms, 75 k-points, bands at 3 k-points): 28 s on 16 vCPUs (AMD EPYC).", "r²SCAN+SOC single point with band energies (8 atoms, 75 k-points, with a search for the band edges): 34 s on 16 vCPUs (AMD EPYC).", "Together these used 17 vCPU-minutes.", "Of these, the runs added for a study of the band edges with spin–orbit coupling used 9.1 vCPU-minutes."]}}